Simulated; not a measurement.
{"fragment": "cyclo[CH(SiCl2)CHCHCHCH]", "formula": "SiC5H5Cl2", "face": "NbSi₂(10-12)", "about": "Part of a network of reactions for the thermal atomic layer deposition of NbSi2 on itself. The slab was cut from the crystal at rev-vdW-DF2's lattice (a = 4.810, c = 6.607 Å), and is 7.6 Å thick, with its lowest 52% of atoms held and Si outermost. In rev-vdW-DF2 it had the lowest surface energy, by only 1 to 3%, of 24 endings of 6 low-index faces that aren't polar, each in its smallest cell, at chemical potentials midway between those of the film's equilibria with its two neighbouring solids. In rev-vdW-DF2's tests of this slab with Cl, CO and an adatom, a finer k-mesh than the energies' moved an energy of adsorption by up to 0.006 eV (0.5%), a wider cell (where the site was the same) by 0.01 eV (1.0%), and more held layers by 0.03 eV (2.5%), where the percentages are of those energies' mean size.", "method": "Plane-wave PAW DFT. rev-vdW-DF2 made the structures and vibrations, from starts that learned potentials proposed, and r²SCAN+rVV10, optB88-vdW and RPBE are single points on those structures. optB88-vdW is close kin to rev-vdW-DF2, so their agreement shows little, and RPBE has no dispersion, so it binds large fragments too weakly. A star marks what is adsorbed. Each fragment is alone in its cell on a clean face, where a film that grows is crowded and rough. Energies are electronic, with no zero-point energy unless they say so. The slab is Nb27Si60, with its lowest 45 atoms held, in a cell of 1.53 nm² by 25 Å, with a dipole correction. Its k-mesh is 2×2 shifted for structures and 3×3 shifted for energies, which are extrapolated from a Gaussian smearing of 0.2 eV. Each energy had a search for lower electronic states. rev-vdW-DF2's also tested for a magnet, and the other methods have spin only where it found one. Free molecules and solids were relaxed in rev-vdW-DF2 too, in cells and meshes of their own, and each method has one cutoff for them and the slab. Atoms count as bonded within 1.22 times the sum of their covalent radii plus 0.1 Å, and hollows of different stacking aren't told apart. Wavenumbers are with the slab held still, so by the reduced mass the stretch of a bond to one of its atoms is too low, by up to about half where that atom is much the lighter.", "search": "The learned potential PET-MAD relaxed 112 starts, which were made by docking it at random sites. It then tried 96 changes to the lowest. Another learned potential relaxed 144 more starts. DFT relaxed 5 of the proposed structures.", "known_errors": ["Against 9 binding energies of H, O and small molecules on Ru, Rh and Ir, derived from measurements, the mean absolute error was 0.33 eV (29% of the mean size) in rev-vdW-DF2, 0.49 (43%) in r²SCAN+rVV10, 0.33 (29%) in optB88-vdW and 0.29 (25%) in RPBE. In rev-vdW-DF2, all of them were too strong. RPBE's error is mostly that of NH₃ and two alkanes, which it binds too weakly or not at all. In rev-vdW-DF2, 7 differences between them of over 0.2 eV (0.61 on average) were 25% off, and 100% had the right sign. So rev-vdW-DF2 missed our pass mark (0.2 eV and 25%, with differences under 50% off and 85% right in sign). Trends between faces are barely tested. No measured case had a halogen, a precursor or a large ligand, or was on Mo or a compound.", "A random 75 early fragments were searched again, about three times as hard and from another seed. In rev-vdW-DF2 that found a state over 0.1 eV lower (3% of a mean formation energy) in 6 of them, by at most 0.8 eV. The larger ones among them had had about 50 to 65 starts on PET-MAD, where later ones have 112."], "first_starts_that_became_something_else_on_PET-MAD": {"cyclo[CH(SiCl)CHCHCHCH]* + Cl*": 10, "[Cl][Si]1[CH]2[CH][CH][CH][CH]21* + Cl*": 2, "cyclo[CCHCH(SiCl2)CHCH]* + H*": 2, "(Cp)* + SiCl2*": 1}, "formation_energy_eV": {"reaction": "2 HCl(g) + SiH4(g) + 5 CH4(g) → cyclo[CH(SiCl2)CHCHCHCH]* + 10.5 H2(g)", "rev-vdW-DF2": 2.55, "r²SCAN+rVV10": 3.21, "optB88-vdW": 2.59, "RPBE": 5.32, "range": "2.77 eV, 81% of their mean size (0.66 eV without RPBE)", "signs": "agree"}, "in_rev-vdW-DF2": {"bonded": "Si to 2 Nb and 1 Si; Cl to 1 Nb; C to 1 Si (×2); C to 1 Nb (×2)", "bonds_to_the_slab_Å": {"Si2–Nb(s)": [2.63, 3.29], "Si2–Si(s)": [2.92], "Cl3–Nb(s)": [2.77], "C6–Si(s)": [1.95], "C8–Nb(s)": [2.77], "C10–Nb(s)": [2.73], "C12–Si(s)": [1.94]}, "own_bonds_Å": {"Cl1–Si2": 2.11, "Si2–Cl3": 2.27, "Si2–C4": 1.91, "C4–C6": 1.54, "C6–C8": 1.51, "C8–C10": 1.37, "C4–C12": 1.55, "C10–C12": 1.5}, "bader_charge_e": -1.7, "bader_charges_e": {"Cl1": -0.74, "Si2": 1.57, "Cl3": -0.7, "C4": -0.61, "C6": -0.57, "C8": -0.13, "C10": -0.14, "C12": -0.58}, "work_function_eV": {"clean": 4.98, "with_it": 4.78}, "d_band_centre_of_the_bonded_atoms_when_clean_eV": 0.62, "largest_move_of_a_slab_atom_Å": 0.22, "poses_and_their_eV_above_it_on_the_structures_mesh": [["Si to 2 Nb and 1 Si; Cl to 1 Nb; C to 1 Si (×2); C to 1 Nb (×2)", 0.0], ["Si to 1 Nb and 1 Si; C to 1 Nb; C to 1 Si (×2)", 0.09], ["Si to 1 Nb; C to 1 Nb and 1 Si; C to 1 Nb (×2); C to 1 Si", 0.1], ["Cl to 1 Nb; Si to 1 Nb and 1 Si; C to 1 Si (×2); C to 1 Nb", 0.1]], "structure_Å": "Cl1 0.00 0.00 3.24; Si2 -1.19 0.27 1.52; Cl3 -1.54 2.51 1.57; C4 -2.94 -0.16 2.13; H5 -2.97 0.04 3.22; C6 -3.15 -1.65 1.83; H7 -2.74 -2.33 2.60; C8 -4.63 -1.78 1.58; H9 -5.18 -2.72 1.68; C10 -5.19 -0.55 1.37; H11 -6.25 -0.35 1.27; C12 -4.16 0.55 1.47; H13 -4.50 1.42 2.05; Nb(s) -1.55 2.13 -1.17; Nb(s) -0.20 -0.72 -0.71; Si(s) 0.92 1.56 -0.04; Si(s) -2.45 -2.05 0.06; Nb(s) -4.83 -1.51 -1.16; Si(s) -3.92 1.13 -0.37"}, "run_times": ["a search for a fragment's poses with the learned potential PET-MAD (100 atoms): 673 s on 16 vCPUs (AMD EPYC).", "relaxations with a learned potential, and not DFT (100 atoms): 23 s on one shared H100.", "rev-vdW-DF2 relaxation of a slab, 6 runs (87 to 100 atoms): 33 to 336 s each on 16 vCPUs (AMD EPYC, Intel Xeon).", "rev-vdW-DF2 single point on a slab, with a search for lower electronic states, 4 runs (87 to 100 atoms): 16 to 998 s each on 16 vCPUs (AMD EPYC, Intel Xeon).", "r²SCAN+rVV10 single point on a slab, with a search for lower electronic states, 2 runs (87 to 100 atoms): 89 to 293 s each on 16 vCPUs (AMD EPYC, Intel Xeon).", "optB88-vdW single point on a slab, with a search for lower electronic states, 2 runs (87 to 100 atoms): 48 to 61 s each on 16 vCPUs (AMD EPYC).", "RPBE single point on a slab, with a search for lower electronic states, 2 runs (87 to 100 atoms): 24 to 96 s each on 16 vCPUs (AMD EPYC, Intel Xeon).", "rev-vdW-DF2 force constants of an adsorbate by finite differences in the DFT code, 3 runs (100 atoms): 350 to 646 s each on 16 vCPUs (AMD EPYC)."]}